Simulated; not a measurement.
{"formula": "LiCaCrF6", "space_group": "P-31c", "property": "magnetocrystalline anisotropy and orbital moments", "method": {"name": "r²SCAN with spin–orbit coupling, in the projected form, by second variation", "program": "dft", "known_error": "On insulators with first-row d³ or high-spin d⁵ ions in our tests, it missed the measured anisotropy by up to 0.35 meV per magnetic atom. On eight of those in the DFT code, second variation missed by up to 0.13 meV, which was half of that crystal's measured value, and gave the wrong sign for one with a tiny anisotropy. r²SCAN has no unique form for spins that can tilt. On 60 random magnets with small cells, in the DFT code but with older PAW data and coarser k-meshes, the spin–orbit part in its multicollinear form, which we trust less, differed from the projected form's by a median of 21%, and had the other sign for 6. In the projected form, second variation came within 10% of self-consistent runs for 56 of the 58 of those that had both."}, "notes": ["These values belong to the calculated collinear order, which may well not be the real one, and another order would have others.", "The anisotropy is for 0 K, and includes the dipolar energy. We haven't tested the orbital moments against measurements.", "The remaining notes are on the crystal's structure and ground state.", "In our tests on five chlorides and bromides, the gap in r²SCAN with a U was up to 1.5 eV too narrow. We have tested no fluoride, whose gap may be several eV too narrow.", "r²SCAN+U can choose the wrong magnetic order, or give one to a crystal that really has none."], "caution": "Some of these results are doubtful; see the notes after them.", "values": {"anisotropy_constant_MJ_per_m3": 0.017, "anisotropy_energy_meV_per_magnetic_atom": 0.012, "easy_axis": "c", "direction_is_clear_of_the_known_error": false, "spin_magnetisation_T": 0.32, "orbital_moments_μB": {"spins along c": {"Cr": -0.025}, "spins along [1 −1 0]": {"Cr": -0.024}}}, "structure": {"cell": {"a": 5.085, "c": 9.791}, "sites": [["Li", "2c", "1/3", "2/3", 0.25], ["Ca", "2b", 0, 0, 0], ["Cr", "2d", "2/3", "1/3", 0.25], ["F", "12i", 0.0147, 0.3633, 0.6404]], "relaxed_in": "r²SCAN+U (U = 1 eV on Cr)", "starting_structure": "a calculated one from the Materials Project"}, "ground_state": {"method": "r²SCAN+U", "program": "dft", "energy_above_hull_meV_per_atom": 0, "magnetic_order": "ferromagnetic", "kind_of_order_is_decided_in_this_method": false}, "notes_on_the_results": {"notes": ["Spin–orbit coupling is added to the collinear state by second variation. In r²SCAN the spin moments within atomic spheres are Cr 2.40 μB. This calculation leaves out the U, so its moments and gap differ from the ground state's. Without spin–orbit coupling, and on a rough k-mesh, the gap is about 3.8 eV.", "The easy axis comes out as c. Spins at right angles to it, along [1 −1 0], cost 0.0116 meV per magnetic atom more, so K = 0.0170 MJ/m³. K is less than semilocal functionals usually miss by in an insulator, so which direction is easier isn't settled.", "In meV per magnetic atom, the energy along [1 −1 0] less that along c is made of +0.0157 from spin–orbit coupling in second variation and −0.0041 from the dipolar fields between the atoms (without a sample's shape). Half the change in each element's spin–orbit energy is Li +0.0000, Ca −0.0001, Cr +0.0153, F +0.0006. That splits what two elements cause together equally between them, and would add up to the first part if second order were exact.", "Orbital moments are means over a site's atoms, projected on orthogonalised (Löwdin) atomic orbitals, in second variation, and positive where parallel to the atom's spin.", "The anisotropy field 2|K|/M would be 0.134 T and the hardness 0.46, but no field, magnetic hardness or energy product is given as a value, since K's sign isn't settled.", "The dipolar part is summed over the spin density of the run without spin–orbit coupling. It leaves out each atom's field on itself, taking an atom to be all the points that lie nearest to it. With touching spheres as the atoms, it would be −0.0022 meV per magnetic atom, in place of −0.0041.", "In its projected form, r²SCAN sees the spin density only along the direction that is being tested, so a tilt of the spins away from that direction has no exchange field.", "The finest k-mesh has 384 points, with a smearing of 0.05 eV. The directions are compared by their free energies at that smearing. The PAW data and the cutoff, of 627 eV, are the defaults of the DFT code.", "The remaining notes are on the crystal's structure and ground state.", "The magnetic order is undecided, since the lowest states are too close to rank with confidence.", "The gap depends on the order: in r²SCAN+U and on the same k-points, another state, with opposed spins and no net moment, has a gap that is 0.06 eV wider."]}, "run_times": {"this_property": ["r²SCAN single point (18 atoms, 48 k-points, spin-polarised): 26 s on 4 vCPUs (Intel Xeon).", "NumPy and SciPy, dipolar sum over the spin density: 25 s on 4 vCPUs (Intel Xeon).", "r²SCAN single point with force-theorem magnetic anisotropy, continued from the converged state (18 atoms, 48 k-points, 384-point k-mesh for the non-self-consistent bands, spin-polarised): 3.2 min on 4 vCPUs (Intel Xeon).", "Together these used 16 vCPU-minutes."]}}